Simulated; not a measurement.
{"material": "amorphous SiO₂/largely crystalline HfO₂ with an oxide layer of 75% P and 25% Ba", "family": "dipole layers between amorphous silica and largely crystalline hafnia", "design": {"dopant": "P", "codopant": "Ba", "share": 25}, "added_cations_1e14_per_cm2": {"Ba": 1.81, "P": 5.44}, "method": "Learned potentials made this structure. NEP89 quenched the two films, and PET-MAD relaxed them, and then, with every mass set to 25 u, melted the middle of the stack at 5000 K, held it at 3200 K for 4.5 ps, cooled it to 1400 K in 9 ps and then to 100 K, and relaxed it. r²SCAN at 500 eV (PAW, Γ point, dipole correction) then relaxed it for up to 12 steps, towards 0.12 eV/Å. Atoms tagged 0 stayed where the potentials put them, and those tagged 2 moved as one body. The undoped stacks' and crystalline oxides' values were calculated beforehand in the DFT code, with the same PAW files. A threshold shift is the vacuum step of a blank, which is the same stack with a layer of HfO₂, less this stack's. In trials with P alone, no chain of bonds joined the silica to the hafnia in 3 of 16 cells. The shift of such a cell is that of two separate faces with the oxide between them, and not of a bonded gate stack.", "check_against_measurements": "This method missed its check: for six elements, differences between mean shifts were 0.32 V off, where 0.25 was allowed and predicting no change gives 0.44. That supports a large change's direction, and not its size. The other quantities are unchecked. No measured shift was compared for Ba. No measured shift was compared for P.", "limits": "There is no silicon channel, gate metal or fixed charge, and the layer was put at the interface by hand. The potentials have no explicit long-range electrostatics. PET-MAD's energies favour large dipoles more than r²SCAN's do, so it probably exaggerates differences between layers. The slab's free faces can set its gap. The melt's height is fixed by an assumed volume for each oxide, which the added thickness mostly repeats.", "note": "This is one small glass. Its step scatters from glass to glass by 0.6 to 1.2 V, depending on the layer, so only the mean of many is a prediction. A state's shares are as the DFT code divides it among the atoms, and another division would give other shares.", "zero_of_the_shifts": "The blank only adds HfO₂ to HfO₂, which should shift nothing, yet its vacuum step lies 0.26 ± 0.05 V from that of the stack with no layer, for an unknown cause. So the zero of these shifts is unsure by about that much, and those from the blank were mostly more negative than the measured ones.", "threshold_shift_of_all_cells_V": {"mean": -0.817, "standard_error": 0.097, "cells": 127, "mean_from_the_stack_with_no_layer": -0.553}, "r2SCAN": {"vacuum_step_hafnia_less_silica_eV": -0.254, "slab_gap_eV": 4.251, "highest_filled_state_shares": {"Si": 0.0, "O": 0.95, "Hf": 0.05, "P": 0.0, "Ba": 0.0}, "lowest_empty_state_shares": {"Si": 0.0, "O": 0.42, "Hf": 0.58, "P": 0.0, "Ba": 0.0}, "threshold_shift_V": -1.164, "largest_force_left_eV_per_angstrom": 0.791, "dopants": {"Ba": {"effective_coordination_number": 4.48, "oxygen_bond_angstrom": 2.703, "share_of_its_oxygens_on_Si": 0.2, "share_of_its_oxygens_on_Hf": 0.4}, "P": {"effective_coordination_number": 3.91, "oxygen_bond_angstrom": 1.54, "share_of_its_oxygens_on_Si": 0.29, "share_of_its_oxygens_on_Hf": 0.54}}, "Si_O_Si_bridges": 43, "oxygens_on_one_Si": 10, "O_O_bonds": 0}, "structure_from_the_learned_potentials": {"cell_angstrom": [10.5, 10.5, 30.0], "elements": "Si O O Si Si Si Si O O Si Si O Si O O O O O O Si O O Si O O O O Si O Si O Si O O O O O O Si O O O Si O Si O Si Si O Si O Si Si O O Si O O O O O O O Si O Si O O O O O O O O O Hf Hf Hf O O O Hf O Hf O Hf O Hf Hf Hf O O O Hf O O Hf Hf O O Hf Hf O O O Hf O O Hf O O Hf O O O O O Hf Hf O O Hf O O Hf O O Hf Hf O O O O O O O O O O O Hf O O O P O O O O O P O O Ba O O O O P P P P Ba O O O O O O", "tags": "0001100000110101011101100110010111110111010011111000110111100100101010101212122222122221221121121121212111221112112121221122122221112112112111221111111111111111111111111", "positions_angstrom": [[0.76, 0.581, 5.794], [4.452, 4.374, 7.959], [8.65, 3.185, 6.682], [3.45, 1.358, 11.229], [10.259, 5.228, 10.108], [4.683, 7.5, 6.493], [5.706, 1.906, 5.886], [0.191, 9.733, 6.5], [2.17, 0.05, 5.141], [8.631, 1.666, 6.093], [6.341, 6.67, 10.319], [5.103, 7.681, 10.376], [9.533, 9.768, 7.643], [10.276, 5.786, 16.006], [4.379, 6.017, 5.88], [2.316, 6.709, 11.927], [1.183, 1.844, 6.719], [0.137, 1.873, 9.515], [0.896, 4.235, 10.656], [7.803, 1.683, 11.851], [5.341, 3.475, 5.621], [5.219, 9.739, 9.09], [9.188, 4.307, 12.608], [3.704, 10.429, 7.396], [3.813, 7.754, 7.849], [4.453, 1.983, 12.345], [0.57, 6.629, 9.832], [9.352, 4.511, 7.286], [2.787, 3.875, 5.983], [2.357, 7.622, 13.289], [4.206, 8.718, 5.502], [0.729, 5.348, 14.746], [10.142, 9.88, 9.141], [9.224, 5.34, 11.336], [10.455, 4.62, 13.556], [6.684, 2.736, 11.174], [7.197, 1.58, 5.343], [5.497, 4.554, 12.75], [4.288, 4.814, 9.471], [5.799, 5.283, 9.792], [8.646, 0.603, 7.336], [4.177, 3.724, 10.642], [1.56, 3.396, 6.93], [2.054, 3.38, 8.475], [4.188, 8.469, 9.276], [3.694, 8.254, 13.779], [2.114, 6.92, 10.345], [1.318, 2.905, 9.871], [2.68, 8.411, 9.929], [7.62, 7.162, 7.642], [9.89, 1.242, 5.1], [4.726, 0.668, 8.426], [5.286, 3.256, 11.738], [1.524, 6.691, 14.367], [8.622, 8.436, 7.638], [10.023, 0.56, 10.238], [7.458, 7.061, 9.253], [4.085, 1.325, 9.734], [7.861, 4.823, 13.442], [9.582, 4.357, 8.882], [0.354, 4.46, 6.651], [0.383, 0.168, 11.584], [4.675, 0.869, 5.166], [4.265, 4.461, 6.335], [8.495, 0.8, 10.644], [3.661, 10.243, 5.771], [3.081, 5.849, 9.604], [8.454, 5.859, 7.057], [2.118, 2.188, 11.049], [5.608, 1.663, 7.503], [9.008, 2.794, 12.156], [6.298, 7.531, 6.754], [2.211, 4.196, 20.368], [6.47, 1.56, 24.898], [3.815, 6.904, 19.611], [5.032, 1.559, 23.372], [4.169, 9.994, 20.391], [10.288, 5.055, 23.368], [6.145, 10.308, 23.085], [8.915, 5.053, 24.836], [3.619, 6.815, 22.892], [10.282, 1.559, 23.369], [9.276, 3.542, 19.17], [5.03, 8.56, 23.377], [3.617, 10.312, 22.889], [7.618, 10.308, 24.47], [8.877, 3.299, 22.884], [2.726, 5.987, 20.946], [7.62, 6.807, 24.47], [7.621, 3.304, 24.468], [1.073, 6.854, 20.372], [10.015, 4.859, 21.255], [3.659, 8.564, 24.85], [9.561, 6.775, 20.539], [7.589, 5.449, 20.644], [8.87, 6.809, 22.885], [0.595, 10.353, 20.062], [8.077, 9.88, 20.954], [1.218, 8.56, 24.897], [8.556, 3.074, 16.504], [2.368, 6.809, 24.474], [8.257, 3.633, 20.88], [6.154, 3.307, 23.076], [7.458, 1.55, 21.379], [8.979, 0.04, 19.381], [0.758, 3.058, 19.791], [0.904, 3.307, 23.077], [6.476, 5.055, 24.897], [9.182, 4.724, 17.427], [4.23, 9.417, 18.508], [9.678, 6.445, 18.526], [2.37, 3.307, 24.471], [1.448, 1.372, 19.028], [9.963, 8.823, 21.222], [0.897, 6.809, 23.084], [2.307, 9.62, 20.598], [0.895, 10.31, 23.083], [5.956, 6.718, 20.563], [2.366, 10.31, 24.474], [8.911, 8.559, 24.84], [4.846, 5.275, 21.32], [0.567, 7.53, 17.182], [3.661, 1.56, 24.846], [3.626, 3.306, 22.888], [3.88, 7.639, 17.742], [6.146, 6.81, 23.086], [1.224, 5.056, 24.897], [10.282, 8.56, 23.37], [5.037, 5.056, 23.373], [5.471, 7.488, 16.422], [9.365, 1.809, 14.5], [7.672, 8.003, 20.524], [8.867, 10.31, 22.883], [6.518, 2.903, 19.648], [5.156, 8.533, 21.273], [6.471, 8.558, 24.9], [10.437, 1.653, 21.146], [9.921, 8.633, 16.105], [1.218, 1.562, 24.898], [10.064, 1.062, 16.838], [9.003, 9.838, 17.399], [1.764, 4.269, 15.442], [3.664, 5.058, 24.842], [8.911, 1.554, 24.842], [1.516, 10.324, 12.596], [0.272, 9.13, 18.435], [0.776, 3.995, 17.75], [7.106, 0.739, 12.887], [6.897, 6.503, 11.833], [7.815, 0.612, 16.228], [8.934, 1.679, 15.89], [7.553, 5.897, 16.792], [2.42, 5.835, 17.318], [5.991, 9.312, 14.02], [2.328, 8.389, 16.82], [6.339, 0.202, 19.7], [4.882, 1.47, 21.081], [1.598, 0.652, 13.819], [2.134, 4.342, 16.996], [6.27, 1.602, 20.362], [6.581, 5.634, 13.116], [6.738, 7.102, 17.24], [2.089, 0.701, 16.437], [6.04, 6.691, 18.561], [1.266, 8.826, 12.871], [7.534, 8.387, 17.432], [2.908, 10.418, 11.801], [3.148, 3.292, 17.248], [6.2, 6.558, 14.178]]}, "structure_after_r2SCAN": {"cell_angstrom": [10.5, 10.5, 30.0], "elements": "Si O O Si Si Si Si O O Si Si O Si O O O O O O Si O O Si O O O O Si O Si O Si O O O O O O Si O O O Si O Si O Si Si O Si O Si Si O O Si O O O O O O O Si O Si O O O O O O O O O Hf Hf Hf O O O Hf O Hf O Hf O Hf Hf Hf O O O Hf O O Hf Hf O O Hf Hf O O O Hf O O Hf O O Hf O O O O O Hf Hf O O Hf O O Hf O O Hf Hf O O O O O O O O O O O Hf O O O P O O O O O P O O Ba O O O O P P P P Ba O O O O O O", "tags": "0001100000110101011101100110010111110111010011111000110111100100101010101212122222122221221121121121212111221112112121221122122221112112112111221111111111111111111111111", "positions_angstrom": [[0.76, 0.581, 5.794], [4.452, 4.374, 7.959], [8.65, 3.185, 6.682], [3.442, 1.349, 11.213], [10.223, 5.202, 10.142], [4.683, 7.5, 6.493], [5.706, 1.906, 5.886], [0.191, 9.733, 6.5], [2.17, 0.05, 5.141], [8.631, 1.666, 6.093], [6.324, 6.678, 10.33], [5.078, 7.678, 10.379], [9.533, 9.768, 7.643], [9.931, 6.036, 16.069], [4.379, 6.017, 5.88], [2.237, 6.675, 11.95], [1.183, 1.844, 6.719], [0.13, 1.885, 9.488], [0.868, 4.216, 10.68], [7.795, 1.701, 11.927], [5.341, 3.475, 5.621], [5.192, 9.734, 9.098], [9.1, 4.338, 12.693], [3.704, 10.429, 7.396], [3.813, 7.754, 7.849], [4.436, 1.968, 12.342], [0.528, 6.602, 9.857], [9.352, 4.511, 7.286], [2.787, 3.875, 5.983], [2.238, 7.612, 13.301], [4.206, 8.718, 5.502], [0.468, 5.533, 14.894], [10.106, 9.896, 9.151], [9.154, 5.268, 11.345], [10.299, 4.746, 13.671], [6.69, 2.78, 11.266], [7.197, 1.58, 5.343], [5.398, 4.587, 12.764], [4.279, 4.811, 9.476], [5.787, 5.29, 9.795], [8.646, 0.603, 7.336], [4.181, 3.711, 10.636], [1.56, 3.396, 6.93], [2.054, 3.38, 8.475], [4.158, 8.46, 9.288], [3.576, 8.252, 13.768], [2.079, 6.89, 10.366], [1.309, 2.91, 9.868], [2.646, 8.375, 9.924], [7.62, 7.162, 7.642], [9.89, 1.242, 5.1], [4.726, 0.668, 8.426], [5.257, 3.267, 11.771], [1.349, 6.775, 14.396], [8.622, 8.436, 7.638], [9.994, 0.596, 10.232], [7.441, 7.06, 9.253], [4.095, 1.337, 9.725], [7.741, 4.848, 13.474], [9.582, 4.357, 8.882], [0.354, 4.46, 6.651], [0.358, 0.212, 11.566], [4.675, 0.869, 5.166], [4.265, 4.461, 6.335], [8.486, 0.898, 10.662], [3.661, 10.243, 5.771], [3.056, 5.827, 9.619], [8.454, 5.859, 7.057], [2.119, 2.189, 11.03], [5.608, 1.663, 7.503], [8.979, 2.775, 12.388], [6.298, 7.531, 6.754], [1.58, 4.453, 20.508], [5.791, 1.783, 24.985], [3.246, 7.135, 19.7], [4.353, 1.782, 23.459], [3.498, 10.215, 20.459], [9.608, 5.277, 23.455], [5.465, 10.531, 23.172], [8.236, 5.276, 24.923], [2.939, 7.037, 22.98], [9.603, 1.781, 23.456], [8.687, 3.782, 19.197], [4.35, 8.783, 23.465], [2.937, 10.535, 22.977], [6.938, 10.53, 24.557], [8.197, 3.522, 22.972], [2.102, 6.252, 21.025], [6.941, 7.03, 24.558], [6.942, 3.527, 24.555], [0.442, 7.076, 20.394], [9.371, 5.071, 21.334], [2.98, 8.787, 24.937], [8.94, 6.985, 20.629], [6.941, 5.626, 20.694], [8.191, 7.032, 22.973], [-0.003, 10.575, 20.234], [7.386, 10.066, 21.065], [0.539, 8.782, 24.984], [8.212, 3.345, 16.373], [1.688, 7.032, 24.562], [7.642, 3.824, 20.926], [5.474, 3.53, 23.164], [6.795, 1.766, 21.486], [8.343, 0.2, 19.535], [0.185, 3.268, 19.909], [0.224, 3.529, 23.164], [5.797, 5.278, 24.985], [8.72, 4.966, 17.488], [3.668, 9.601, 18.604], [9.094, 6.653, 18.601], [1.69, 3.529, 24.558], [0.986, 1.568, 19.307], [9.314, 9.015, 21.341], [0.217, 7.031, 23.171], [1.669, 9.712, 20.715], [0.215, 10.533, 23.171], [5.321, 6.932, 20.641], [1.686, 10.533, 24.561], [8.232, 8.782, 24.928], [4.2, 5.511, 21.415], [0.057, 7.794, 17.367], [2.981, 1.782, 24.934], [2.946, 3.528, 22.976], [3.378, 7.832, 17.81], [5.466, 7.032, 23.174], [0.544, 5.279, 24.984], [9.602, 8.782, 23.457], [4.357, 5.279, 23.461], [4.977, 7.661, 16.419], [9.751, 1.865, 14.978], [7.043, 8.187, 20.593], [8.188, 10.532, 22.97], [5.891, 3.098, 19.718], [4.528, 8.779, 21.355], [5.792, 8.781, 24.988], [9.746, 1.908, 21.24], [9.452, 8.91, 16.254], [0.539, 1.785, 24.986], [9.525, 1.393, 17.4], [8.462, 10.064, 17.551], [1.416, 4.435, 15.67], [2.985, 5.28, 24.93], [8.231, 1.776, 24.93], [1.504, 10.314, 12.541], [-0.312, 9.362, 18.605], [0.287, 4.225, 17.901], [7.133, 0.72, 12.946], [6.841, 6.514, 11.855], [7.592, 0.851, 16.118], [8.76, 1.908, 16.104], [7.042, 6.096, 16.901], [1.98, 6.035, 17.524], [5.844, 9.332, 14.129], [1.8, 8.585, 16.918], [5.702, 0.42, 19.789], [4.229, 1.691, 21.158], [1.626, 0.641, 13.755], [1.703, 4.543, 17.237], [5.622, 1.814, 20.455], [6.478, 5.67, 13.143], [6.206, 7.305, 17.298], [1.396, 1.092, 16.331], [5.46, 6.954, 18.607], [1.192, 8.83, 12.788], [7.0, 8.603, 17.454], [2.88, 10.396, 11.723], [2.675, 3.483, 17.564], [6.08, 6.598, 14.196]]}, "run_times": ["melt and quench of 2 cells with the learned potential PET-MAD, 64 runs (169 atoms): 2,009 to 7,471 s each on 4 vCPUs (AMD EPYC, Intel Xeon).", "r²SCAN relaxation, 128 runs (169 atoms): 152 to 1,384 s each on 16 vCPUs (AMD EPYC, Intel Xeon).", "HSE06 single point, 4 runs (169 atoms): 619 to 763 s each on 16 vCPUs (AMD EPYC)."]}